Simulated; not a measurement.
{"series": "Loss of Cl from MoClₙO₄₋ₙ as a radical, in the gas", "what_changes": "the number of Cl ligands, n", "about": "These values are gathered from the members' own records, and the series may have further members that aren't given here. A pair of members is compared in the methods that have both. The methods disagree on it if two put it in opposite orders, each by more than any stated margin, and it's otherwise too close to tell if one is within that margin. Signs are counted likewise. A percentage is null where the mean size is within the margin. Agreement between methods doesn't show that they're right.", "quantities": [{"quantity": "the reaction's enthalpy at 298 K, in kJ/mol", "methods_and_checks": ["Single points, in Gaussian bases, on PBE0-D3(BJ) structures, with shared vibrational and spin–orbit terms. CCSD(T) is in a triple-zeta basis, with MP2's correction to quadruple zeta. A member may never have been made. The check that follows covers only the members that are marked as within it. On 30 measured transition metals' bond enthalpies (nearly all to F, Cl or methyl, and none of them to Zr or Hf), ωB97M-V is off by a mean of 18 kJ/mol (4.8%), and passes the marks that were set beforehand."], "members": [{"member": "MoO2Cl2", "note": "It's within the check.", "ωB97M-V": 401.9, "PBE0-D3(BJ)": 411.9, "r²SCAN-D4": 428.6, "ωB97M(2)": 413.4, "CCSD(T)": 402.4}, {"member": "MoOCl3", "note": "It's within the check.", "ωB97M-V": 314.5, "PBE0-D3(BJ)": 325.8, "r²SCAN-D4": 348.4, "ωB97M(2)": 325.2, "CCSD(T)": 312.8}, {"member": "MoCl4", "note": "It's within the check.", "ωB97M-V": 322.0, "PBE0-D3(BJ)": 333.4, "r²SCAN-D4": 355.9, "ωB97M(2)": 331.5, "CCSD(T)": 319.0}], "agreement": {"margin": 4.0, "all methods": {"on_each_member's_sign": {"agree": 3, "disagree": 0}, "on_each_pair's_order": {"agree": 3, "disagree": 0}}, "PBE0-D3(BJ) against ωB97M-V": {"on_each_member's_sign": {"agree": 3, "disagree": 0}, "on_each_pair's_order": {"agree": 3, "disagree": 0}, "mean_difference": 10.9, "mean_absolute_difference_as_percent_of_the_mean_size": 3.1, "mean_absolute_difference_in_changes_between_members_as_percent_of_their_mean_size": 1.6}, "r²SCAN-D4 against ωB97M-V": {"on_each_member's_sign": {"agree": 3, "disagree": 0}, "on_each_pair's_order": {"agree": 3, "disagree": 0}, "mean_difference": 31.5, "mean_absolute_difference_as_percent_of_the_mean_size": 9.1, "mean_absolute_difference_in_changes_between_members_as_percent_of_their_mean_size": 8.2}, "ωB97M(2) against ωB97M-V": {"on_each_member's_sign": {"agree": 3, "disagree": 0}, "on_each_pair's_order": {"agree": 3, "disagree": 0}, "mean_difference": 10.6, "mean_absolute_difference_as_percent_of_the_mean_size": 3.1, "mean_absolute_difference_in_changes_between_members_as_percent_of_their_mean_size": 2.3}, "CCSD(T) against ωB97M-V": {"on_each_member's_sign": {"agree": 3, "disagree": 0}, "on_each_pair's_order": {"agree": 3, "disagree": 0}, "mean_difference": -1.4, "mean_absolute_difference_as_percent_of_the_mean_size": 0.5, "mean_absolute_difference_in_changes_between_members_as_percent_of_their_mean_size": 4.0}}}, {"quantity": "the length of the bond that breaks, in Å", "methods_and_checks": ["Relaxed in PBE0-D3(BJ), in the DFT code. On 33 measured gas-phase bond lengths, PBE0-D3(BJ) is off by a mean of 0.009 Å (0.5%), and passes the marks that were set beforehand."], "members": [{"member": "MoO2Cl2", "PBE0-D3(BJ)": 2.246}, {"member": "MoOCl3", "PBE0-D3(BJ)": 2.248}, {"member": "MoCl4", "PBE0-D3(BJ)": 2.228}]}]}